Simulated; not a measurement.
{"material": "amorphous GeO₂", "defect": "La in place of Ge", "method": "These results are calculated by density functional theory, in the hybrid HSE06 unless a key names another functional. The film is modelled by 6 periodic cells, with no surface, which were chosen from 11 for a low energy and a wide gap. First the learned potential PET-MAD-S 1.6 quenched them from the melt at about 60 K/ps, with springs to keep hot anions from pairing. r²SCAN then aged each by keeping whichever of over 100 local disturbances lowered it, and r²SCAN+rVV10 relaxed it to zero stress. Plain r²SCAN then relaxed its atoms once more. Each site is a random Ge atom of a cell. The film only relaxes about the defect, and isn't melted or annealed with it, so an impurity that was there during growth may be bonded otherwise. Our plane-wave PAW DFT code relaxed each charge at fixed volume and spin, first in r²SCAN (500 eV) from distorted starts and from the neighbouring charges' structures, and then in HSE06 (450 eV) from the best of those, at the k-point (¼, ¼, ¼), with Γ too for the band edges. Spin–orbit coupling and zero-point motion are left out. Charged cells have Kumagai and Oba's correction, and vertical levels that of Gake et al., both in our own code, with the film's dielectric constants from perturbation theory in r²SCAN, at Γ in one to three of its cells.", "known_error": "In our tests, mostly on vacancies, H and main-group guests in oxides and nitrides, a site's thermodynamic level in HSE06 moved by 0.05 eV in VASP at the same structures (root mean square), by 0.2 in a cell four times as large, and by 0.2 with 60% more starts, which moved a mean of six sites by 0.1. Most hardly moved, and a few by 1 eV or more. Those starts moved HSE06's vertical levels by 0.4 eV, and formation energies in both HSE06 and r²SCAN by 0.2, apart from two sites in Si₃N₄. Where we compared them, HSE06's gaps of such cells lay from about 1.5 eV under measured ones (SiO₂ and AlN) to about 1 over (Nb₂O₅), so whether a level near an edge is in a real film's gap isn't settled.", "check_against_measurements": "In HSE06, eleven vertical levels in amorphous oxides were 0.9 eV from measured absorption, photoemission and detrapping energies (root mean square), which misses our bar of 0.6, though an absorption also has the attraction that these leave out. The error in a change was 1.2 eV, against 2.1 for predicting none. HSE06's thermodynamic levels in two silicate glasses failed against redox potentials in melts: under 80% of pairs were in order, and changes were worse than predicting none. A melt compensates each charge and these cells don't, and the errors follow the defect's charge, by about 1 eV for each unit.", "definitions": "A level is the Fermi level at which two relaxed charges are equal in energy, whatever barrier lies between them. A vertical level keeps the atoms of its first charge, and has no attraction between electron and hole. Each method's edges are its own highest filled and lowest empty levels of the same cell with nothing added. They can be tail states, and they and the film's own traps can lie on the miscoordinated atoms that a fast quench leaves. U is the level at which a charge gains an electron less that at which it loses one. It is given only at sites where every carrier is on or beside the defect, and the spin on the La changes in both steps with no bond between anions made or broken, so its mean needn't be the difference of the mean levels. A carrier counts as spread if under about half of it lies in a sphere of 15 atoms' volume. So small a cell can't hold a shallow, hydrogen-like state. A state with no unpaired electron is spin-restricted. Each method has its own state of each charge, which is the lowest that it found, except that one with a spread carrier has to be 0.7 eV lower to count, and one with a carrier trapped elsewhere 0.5 eV. Charges that weren't tried can be lower, as the film itself can trap further carriers. A bond is any contact within 0.45 Å of the covalent radii's sum that no third atom bridges at over 80°. Formation energies have the Fermi level at the method's own valence edge, and exchange atoms with double hcp La and Ge. They leave out what the glass itself gained, where undoing the defect shows a gain. If the La held all the change, its formal valence would be the charge plus 4. An atom's spin or share is that in its Voronoi cell.", "charges_tried": ["0", "−1"], "site": "6 of 6", "place_angstrom": [1.84, 3.31, 5.37], "bonds_of_the_Ge_that_was_there_in_r2scan": "O at 1.73, O at 1.75, O at 1.76, O at 1.76 Å", "the_host_cells_atoms_by_number_of_bonds_in_r2scan": {"Ge": {"4": 36}, "O": {"2": 72}}, "structure_before_relaxing_made_from_the_r2scan_host": {"lattice_angstrom": [[12.216, -0.336, -0.375], [-0.352, 12.298, 0.174], [-0.378, 0.186, 11.481]], "positions_angstrom": {"Ge1": [4.86, 0.44, 0.19], "Ge2": [6.83, 8.52, 10.1], "Ge3": [-0.54, 3.35, 10.43], "Ge4": [0.73, 9.36, 10.86], "Ge5": [4.32, 2.21, 8.97], "Ge6": [9.07, 8.0, 1.31], "Ge7": [1.39, 0.42, 5.83], "Ge8": [5.92, 10.61, 8.27], "Ge9": [2.24, 6.26, 4.77], "Ge10": [1.4, 2.48, 8.1], "Ge11": [11.34, 9.26, 7.46], "Ge12": [0.03, 0.58, 3.05], "Ge13": [2.13, 7.08, 8.0], "Ge14": [7.05, 9.04, 5.98], "Ge15": [1.27, 8.75, 3.51], "Ge16": [6.58, 1.39, 7.22], "Ge17": [6.08, 2.75, 1.65], "Ge18": [10.29, 5.98, 3.48], "Ge19": [3.29, 4.46, 1.14], "Ge20": [4.14, 5.23, 9.86], "Ge21": [1.81, 9.72, 6.42], "Ge22": [4.03, 10.02, 10.54], "Ge23": [-0.35, 6.58, 10.3], "Ge24": [3.63, 7.49, 2.4], "Ge25": [1.88, 1.79, 1.03], "Ge26": [6.91, 4.95, 11.27], "Ge27": [7.38, 5.02, 2.96], "Ge28": [11.21, 3.07, 3.67], "Ge29": [9.01, 1.97, 5.55], "Ge30": [6.43, 7.96, 3.19], "Ge31": [9.42, 6.96, 6.29], "Ge32": [11.46, 10.01, 1.29], "Ge33": [9.22, 1.82, 8.48], "Ge34": [9.28, 11.52, 6.87], "Ge35": [8.71, 6.24, 9.04], "O36": [11.63, 1.87, 2.5], "O37": [2.03, 3.4, 1.7], "O38": [2.29, 3.55, 7.04], "O39": [2.88, 4.55, 10.86], "O40": [0.54, 10.41, 0.48], "O41": [0.18, 3.42, 8.85], "O42": [-0.02, 9.72, 9.33], "O43": [9.75, 2.62, 7.01], "O44": [10.88, 11.55, 1.84], "O45": [1.59, 0.6, 2.27], "O46": [3.52, 6.52, 8.88], "O47": [2.37, 8.69, 2.14], "O48": [0.56, 1.89, -0.12], "O49": [5.15, 1.23, 10.16], "O50": [9.58, 0.33, 5.34], "O51": [1.99, 6.26, 6.47], "O52": [7.41, 7.42, 8.84], "O53": [8.11, 7.6, -0.08], "O54": [2.33, 1.67, 4.97], "O55": [-0.35, 4.98, 11.04], "O56": [7.47, 2.04, 8.59], "O57": [10.27, 6.95, 2.03], "O58": [6.99, 3.31, 3.04], "O59": [6.51, 3.29, 11.62], "O60": [4.78, 3.91, 1.82], "O61": [9.41, 0.08, 8.22], "O62": [2.63, 1.84, 9.15], "O63": [5.15, 8.23, 2.01], "O64": [6.4, 11.95, 7.29], "O65": [4.89, 1.72, 7.39], "O66": [8.73, 5.37, 3.98], "O67": [9.08, 5.65, 7.42], "O68": [2.01, 11.43, 6.69], "O69": [8.31, 10.18, 6.35], "O70": [6.22, 6.23, 3.46], "O71": [10.04, 9.28, 0.63], "O72": [10.02, 8.15, 7.45], "O73": [4.78, 3.89, 8.95], "O74": [5.81, 9.23, 7.19], "O75": [5.75, 1.04, 1.59], "O76": [2.24, 9.49, 4.76], "O77": [9.56, 2.81, 4.15], "O78": [-0.15, 12.2, 4.83], "O79": [3.34, 1.26, 0.28], "O80": [10.88, 10.87, 7.05], "O81": [10.2, 6.75, 9.81], "O82": [3.65, 7.04, 4.11], "O83": [11.3, 4.65, 2.97], "O84": [0.3, 7.75, 11.42], "O85": [0.6, 6.76, 8.8], "O86": [2.43, 4.57, 4.33], "O87": [7.99, 8.47, 2.6], "O88": [8.1, 4.91, 10.01], "O89": [4.17, 11.19, 11.86], "O90": [10.01, 2.49, 9.87], "O91": [5.13, 8.65, 10.6], "O92": [2.62, 8.74, 7.64], "O93": [0.89, 7.09, 3.99], "O94": [7.26, 2.0, 5.72], "O95": [0.08, 3.34, 5.4], "O96": [2.45, 9.33, 10.61], "O97": [4.36, 10.87, 9.03], "O98": [10.63, 6.73, 5.05], "O99": [-0.19, 9.58, 3.14], "O100": [7.88, 5.41, 1.32], "O101": [7.87, 7.52, 5.71], "O102": [6.14, 9.1, 4.48], "O103": [7.12, 10.16, 9.5], "O104": [0.17, 9.12, 6.52], "O105": [5.48, 5.87, 10.8], "O106": [0.64, 1.18, 7.22], "O107": [3.06, 6.14, 1.46], "La108": [1.84, 3.31, 5.37]}}, "gap_in_hse06_ev": 5.16, "gap_in_r2scan_ev": 3.88, "levels": [{"charges": "0/−1", "above_valence_edge_in_hse06_ev": 2.63, "below_conduction_edge_in_hse06_ev": 2.53, "above_valence_edge_in_r2scan_ev": 1.82, "notes_on_hse06": ["Here a carrier lies mainly on the film's atoms beyond the defect's first neighbours at charge 0, in a trap that the film has anyway or that the defect made."]}], "vertical_levels": [{"from_charge": "−1", "to_charge": "0", "above_valence_edge_in_hse06_ev": 0.52, "below_conduction_edge_in_hse06_ev": 4.63}], "states_in_hse06": [{"charge": "0", "unpaired_electrons": 1, "carriers": "some trapped elsewhere in the film", "lowest_of_the_charges_tried_at_fermi_levels": "below 2.63 eV", "formation_energy_in_r2scan_ev": -2.71, "bonds_of_the_added_La": "O at 2.13, O at 2.22, O at 2.35, O at 2.62, O at 2.92 Å", "atoms_with_most_spin": [{"atom": "O62", "spin": 0.68, "from_the_added_atom_angstrom": 4.0, "bonds": "Ge at 1.72 Å"}, {"atom": "O38", "spin": 0.33, "from_the_added_atom_angstrom": 2.4, "bonds": "Ge at 1.74, La at 2.35 Å"}], "other_minima": [{"uncorrected_energy_over_this_in_hse06_ev": 0.34, "unpaired_electrons": 1}, {"uncorrected_energy_over_this_in_hse06_ev": 0.52, "unpaired_electrons": 1, "carriers": "on or beside the defect"}, {"uncorrected_energy_over_this_in_hse06_ev": 0.62, "unpaired_electrons": 1, "carriers": "on or beside the defect"}], "unpaired_electrons_tried_in_either_method": [1], "starts": {"HSE06": 4, "r²SCAN": 10}, "largest_force_ev_per_angstrom": 0.016, "relaxed_positions_of_atoms_that_moved_over_0.15_angstrom": {"Ge1": [4.87, 0.54, -0.09], "Ge3": [-0.41, 3.38, 10.1], "Ge5": [4.23, 2.41, 8.72], "Ge7": [1.61, 0.33, 5.81], "Ge10": [0.91, 3.01, 7.07], "Ge12": [0.29, 0.58, 3.08], "Ge25": [1.87, 1.78, 0.76], "Ge28": [11.44, 3.14, 3.92], "Ge29": [9.07, 1.88, 5.39], "Ge33": [9.3, 1.77, 8.35], "O36": [12.1, 1.92, 2.9], "O37": [1.9, 3.37, 1.52], "O38": [2.61, 3.37, 6.93], "O39": [3.21, 4.38, 11.05], "O41": [0.2, 3.66, 8.51], "O43": [9.8, 2.52, 6.85], "O44": [11.01, 11.65, 1.92], "O45": [1.69, 0.62, 2.03], "O46": [3.27, 6.55, 9.17], "O48": [0.63, 1.89, -0.44], "O49": [5.08, 1.36, 9.86], "O50": [9.57, 0.22, 5.21], "O51": [2.19, 6.11, 6.54], "O54": [2.84, 1.21, 4.98], "O55": [-0.24, 4.96, 10.84], "O59": [6.25, 3.48, 11.59], "O60": [4.52, 3.6, 2.21], "O62": [2.55, 2.01, 8.66], "O64": [6.26, 11.97, 7.26], "O65": [5.04, 2.06, 7.16], "O68": [1.9, 11.34, 6.98], "O71": [9.97, 9.39, 0.81], "O73": [4.76, 4.08, 8.83], "O75": [5.72, 1.09, 1.37], "O77": [9.73, 2.71, 4.05], "O78": [0.21, 12.0, 4.72], "O79": [3.3, 1.27, -0.06], "O85": [0.49, 6.85, 8.68], "O89": [4.25, 11.3, 11.7], "O90": [10.13, 2.5, 9.66], "O93": [0.89, 7.12, 4.16], "O95": [0.04, 3.84, 5.78], "O104": [0.22, 9.0, 6.61], "O105": [5.54, 6.02, 10.74], "O106": [0.56, 1.32, 6.79], "La108": [3.92, 3.05, 5.01]}}, {"charge": "−1", "unpaired_electrons": 0, "lowest_of_the_charges_tried_at_fermi_levels": "above 2.63 eV", "formation_energy_in_r2scan_ev": -0.89, "correction_included_in_hse06_ev": 0.1, "bonds_of_the_added_La": "O at 2.17, O at 2.29, O at 2.31, O at 2.40, O at 3.02, O at 3.13 Å", "unpaired_electrons_tried_in_either_method": [0], "starts": {"HSE06": 1, "r²SCAN": 8}, "largest_force_ev_per_angstrom": 0.053, "relaxed_positions_of_atoms_that_moved_over_0.15_angstrom": {"Ge1": [4.87, 0.54, 0.05], "Ge5": [4.04, 2.28, 8.82], "Ge7": [1.39, 0.16, 5.93], "Ge9": [2.4, 6.35, 4.65], "Ge10": [1.38, 2.24, 8.15], "Ge13": [2.05, 6.74, 7.89], "Ge16": [6.64, 1.5, 7.34], "Ge17": [5.94, 2.75, 1.74], "Ge19": [3.19, 4.57, 1.78], "Ge20": [3.93, 5.17, 10.21], "Ge21": [1.71, 9.52, 6.5], "Ge23": [-0.38, 6.48, 10.14], "Ge24": [3.74, 7.71, 2.44], "Ge26": [6.76, 5.04, 11.25], "Ge28": [11.6, 3.08, 3.87], "Ge29": [9.22, 2.12, 5.77], "Ge33": [9.26, 1.68, 8.68], "O36": [11.42, 1.77, 2.71], "O37": [1.84, 3.43, 1.92], "O38": [2.68, 3.19, 7.49], "O39": [2.94, 4.49, 11.45], "O41": [0.2, 3.26, 8.88], "O42": [-0.19, 9.6, 9.33], "O43": [9.85, 2.59, 7.33], "O46": [3.13, 6.31, 9.16], "O49": [5.02, 1.28, 9.97], "O50": [9.65, 0.45, 5.44], "O51": [2.31, 5.88, 6.34], "O54": [2.76, 0.92, 5.24], "O56": [7.53, 1.93, 8.78], "O59": [6.14, 3.48, 11.67], "O60": [4.52, 3.54, 2.4], "O62": [2.52, 1.43, 9.21], "O63": [5.26, 8.43, 2.03], "O65": [5.0, 2.03, 7.31], "O67": [8.93, 5.64, 7.39], "O68": [1.62, 11.13, 7.11], "O69": [8.28, 10.3, 6.27], "O73": [4.58, 3.89, 9.25], "O75": [5.86, 1.03, 1.46], "O76": [2.13, 9.73, 4.82], "O77": [10.0, 3.12, 4.64], "O79": [3.41, 1.38, 0.45], "O82": [3.72, 7.43, 4.2], "O83": [11.47, 4.66, 3.09], "O84": [0.38, 7.63, 11.22], "O85": [0.42, 6.55, 8.55], "O86": [2.77, 4.93, 3.73], "O89": [4.12, 11.28, 11.75], "O90": [10.07, 2.3, 10.08], "O92": [2.59, 8.37, 7.47], "O93": [0.98, 7.23, 4.13], "O94": [7.45, 2.17, 5.92], "O95": [0.81, 3.24, 5.14], "O96": [2.4, 9.41, 10.49], "O104": [0.09, 8.86, 6.55], "O105": [5.38, 6.0, 10.8], "O106": [0.53, 1.14, 7.11], "O107": [3.43, 6.29, 1.51], "La108": [3.09, 3.06, 5.21]}}]}